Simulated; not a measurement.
{"formula": "Cs3La2DyS6", "space_group": "C2/m", "property": "effective masses", "method": {"name": "r²SCAN+rVV10 without spin–orbit coupling or phonons, as the bare bands' conductivity masses, averaged over each edge's carriers at 300 K", "program": "Our DFT code and BoltzTraP2 26.3.1", "known_error": "We have no test with 4f electrons in the core, and in our tests against HSE06 with spin–orbit coupling, r²SCAN's mean masses were 8% off for the electrons of 12 semiconductors and 13% off for the holes of nine, which were mostly too light."}, "notes": ["A carrier's mass is the harmonic mean over directions.", "The distance to the next band is the least at one k-point, among the states within 0.1 eV of the edge.", "Real 4f levels, which are left out, can lie within the gap, and then take the place of a band edge.", "Coordinates of k are in the reciprocal axes of the conventional cell.", "The remaining notes are on the crystal's structure and ground state.", "Dy is calculated as trivalent, with its 4f electrons held in the core, so their moment and levels are left out. Its PAW file is pslibrary's, regenerated with an added f projector that was set by agreement with VASP.", "The gap in r²SCAN+rVV10 is usually too narrow, but the 4f levels that are left out, above all Pr's and Tb's, can really lie inside a wide gap, and make the real one narrower still."], "caution": "Some of these results are doubtful; see the notes after them.", "values": {"electron_mass_mₑ": 0.55, "electron_masses_by_direction_mₑ": {"along b": 0.53, "at 8° from the normal to the bc plane": 0.54, "at 8° from c": 0.6}, "electron_density_of_states_mass_mₑ": 1.2, "effective_density_of_conduction_states_at_300_K_per_cm3": 3.5e+19, "conduction_bottom_at": "zone-boundary point k = (0, 1, 0)", "distance_to_the_next_conduction_band_eV": 0.43, "hole_mass_mₑ": 1.5, "hole_masses_by_direction_mₑ": {"along a": 1.2, "along b": 1.2, "normal to the ab plane": 3.3}, "hole_density_of_states_mass_mₑ": 2.9, "effective_density_of_valence_states_at_300_K_per_cm3": 1.3e+20, "valence_top_at": "Γ", "distance_to_the_next_valence_band_eV": 0.0}, "structure": {"cell": {"a": 7.316, "b": 12.671, "c": 8.392, "beta": 106.89}, "sites": [["Cs", "2a", 0, 0, 0], ["Cs", "4g", 0, 0.3316, 0], ["La", "4h", 0, 0.1665, 0.5], ["Dy", "2d", 0, 0.5, 0.5], ["S", "4i", 0.2423, 0, 0.6876], ["S", "8j", 0.2224, 0.3399, 0.6866]], "relaxed_in": "r²SCAN+rVV10", "starting_structure": "a calculated one from the Alexandria database"}, "ground_state": {"method": "r²SCAN+rVV10", "program": "our DFT code", "energy_above_hull_meV_per_atom": 9, "magnetic_order_without_4f_moments": "none"}, "notes_on_the_results": {"notes": ["Two bands meet at the valence top, to within 5 meV.", "A check of the slopes at some points suggests that the interpolation makes the holes about 8% too heavy."]}, "run_times": {"this_property": ["Our DFT code, r²SCAN+rVV10 single point with band energies, 6 runs (12 atoms, 24 k-points): from 11 s (bands at 55 k-points) to 39 s (bands at 320 k-points) on 16 vCPUs (Intel Xeon), summing to 2.3 min.", "BoltzTraP2, band interpolation and Boltzmann transport (12 atoms, 9 bands, 630 irreducible k-points): 44 s on 4 vCPUs (Intel Xeon).", "Together these used 39 vCPU-minutes."]}}